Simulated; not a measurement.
{"formula": "Ni2CuSn4", "space_group": "R-3m", "property": "relaxed structure and formation energy", "method": {"name": "r²SCAN", "program": "dft", "known_error": "On alloys and other crystals with few anions or none in our tests, it missed measured formation enthalpies by 0.05 eV per atom and volumes by 1.5% on average. Its competing phases and elements may have used any of our builds. Put on one zero, their energies agreed within 0.13 meV per atom in nine of ten, but about one magnetic run in fifty ended in another state."}, "notes": ["A learned potential took the relaxation's first steps, and DFT finished it. No distortion of lower symmetry was looked for, except any that an order of spins or orbitals brings, so the crystal may be unstable against one.", "The values with spin–orbit coupling rest on a further run, with no atom moved. All the others leave it out.", "The hull is built from a list of measured and predicted phases of these elements, in the same method. Most of those were relaxed by a learned potential and then loosely by DFT, which in a few left the potential's cell as it was.", "In our tests the cohesive energies of 22 transition metals missed by 0.4 eV per atom on average, and a compound carries its elements' errors in proportion.", "The states at the Fermi level are averaged over about 0.1 eV.", "A label such as Sn1 counts that element's sites, in the structure's order.", "The formation energy is relative to ferromagnetic fcc Ni, fcc Cu and grey Sn.", "Our list of phases has no other structure of this formula, so none was compared.", "r²SCAN puts grey tin, the reference for Sn, about 0.1 eV per atom too far below white tin, the metal (against the real difference in Mehl et al., arXiv:2010.07168). So a metal's formation energy can be about 0.1 eV too high for each Sn atom, as our fit to measured intermetallics also finds, with a wide scatter. That changes its energy above the hull only where elemental Sn is a competing phase."], "structure": {"cell": {"a": 4.178, "c": 25.887}, "sites": [["Ni", "6c", 0, 0, 0.0964], ["Cu", "3a", 0, 0, 0], ["Sn", "6c", 0, 0, 0.2018], ["Sn", "6c", 0, 0, 0.384]], "relaxed_in": "r²SCAN", "before_relaxation": {"source": "a calculated one from the Open Quantum Materials Database", "space_group": "R-3m", "cell": {"a": 4.228, "c": 26.277}, "sites": [["Ni", "6c", 0, 0, 0.0964], ["Cu", "3a", 0, 0, 0], ["Sn", "6c", 0, 0, 0.2018], ["Sn", "6c", 0, 0, 0.3839]]}}, "values": {"formation_energy_eV_per_atom": -0.118, "energy_above_hull_meV_per_atom": 13, "cohesive_energy_eV_per_atom": 3.87, "band_gap_eV": 0.0, "states_at_fermi_level_per_eV_per_atom": 0.33, "unenhanced_sommerfeld_coefficient_mJ_per_K2_per_mol_of_atoms": 0.78, "density_g_per_cm3": 8.35, "volume_Å3_per_atom": 18.64, "magnetic_order": "none", "formation_energy_with_spin_orbit_eV_per_atom": -0.115, "band_gap_with_spin_orbit_eV": 0.0, "states_at_fermi_level_with_spin_orbit_per_eV_per_atom": 0.33, "dimensions_of_bonding": 3, "is_polar": false, "nearest_neighbours_Å": {"Ni–Cu": 2.5, "Ni–Sn": 2.58}, "neighbours": {"Ni": "1 Cu at 2.50 Å and 7 Sn (3 at 2.58, 3 at 2.69 and 1 at 2.73 Å)", "Cu": "2 Ni at 2.50 Å (180° apart) and 6 Sn at 2.75 Å", "Sn1": "4 Ni (3 at 2.58 and 1 at 2.73 Å) and 6 Sn (3 at 3.02 and 3 at 3.19 Å)", "Sn2": "3 Ni at 2.69 Å, 3 Cu at 2.75 Å and 3 Sn at 3.19 Å"}, "lowest_mixture_of_other_formulas": [{"formula": "Ni4Cu3Sn6", "space_group": "Cm", "share_of_atoms": 0.619, "formation_energy_eV_per_atom": -0.147, "structure_is_from": "our own calculations"}, {"formula": "NiSn", "space_group": "P6_3/mmc", "share_of_atoms": 0.191, "formation_energy_eV_per_atom": -0.21}, {"formula": "Sn", "share_of_atoms": 0.191}], "energy_above_that_mixture_meV_per_atom": 13}, "notes_on_the_results": {"notes": ["The relaxed crystal is itself among the listed phases, one built by analogy with a form of Ni₂AuSn₄.", "No lower state came from starting with parallel spins."]}, "run_times": {"relaxation_and_ground_state": ["The learned potential PET-OMat, first guess at the structure, which DFT may not use (7 atoms): 9 s on 4 vCPUs (AMD EPYC).", "r²SCAN single point, 5 runs (7 atoms): from 11 s (100 k-points, spin-polarised) to 22 s (722 k-points) on 4 vCPUs (Intel Xeon), summing to 88 s.", "r²SCAN relaxation (7 atoms, 392 k-points, 5 steps): 5 s on 16 vCPUs (AMD EPYC).", "r²SCAN single point with band energies (7 atoms, 432 k-points, bands at 208 k-points): 7 s on 16 vCPUs (AMD EPYC).", "r²SCAN single point with density of states (7 atoms, 196 k-points, 1,568-point k-mesh for the density of states): 24 s on 4 vCPUs (Intel Xeon).", "r²SCAN+SOC single point with density of states (7 atoms, 196 k-points, 1,568-point k-mesh for the density of states): 12 s on 16 vCPUs (AMD EPYC).", "Together these used 14 vCPU-minutes."]}}